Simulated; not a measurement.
{"formula": "Hf3ZrO8", "space_group": "I-42m", "property": "point defect", "of": {"defect": "interstitial Hf"}, "method": {"name": "HSE06 supercell at one k-point, with the atoms relaxed from where r²SCAN left them after a search in PBEsol, and corrected for its size, with r²SCAN's changes of energy in a larger supercell of 144 atoms", "program": "VASP 6.6.1, with our DFT code for the band gap and the permittivities, and pydefect 0.10.1 for the correction", "known_error": "This sort of defect wasn't checked systematically, but donors' levels deeper than 0.1 eV were 0.3 eV from measured ones on average, and anion vacancies' 0.5 eV; those tests had no larger supercell and no relaxation in the hybrid."}, "notes": ["Charges from +4 to 0 were calculated, in a supercell of 60 atoms whose images lie 9.6 Å apart. There, at one mean-value k-point, away from Γ, VASP relaxed 19 defect structures with PBEsol, and then, with r²SCAN, the best at each charge that the defect held. A relaxation stops, often at its first step in the second functional, once it is predicted to gain under 4 meV more in the first or 8 meV in the second, and that gain is counted. One that runs out of steps may have up to 50 meV left. The size correction (after Kumagai and Oba) uses a static permittivity of 17 to 129 by axis.", "Each charge's spin was chosen in PBEsol, at a k-point that splits degenerate levels, so a higher one may be the true one. Only its likeliest places were calculated, so a lower one may have been missed. Only the nearest neighbours are listed, so longer bonds may be left out.", "The remaining notes are on the crystal's structure and ground state.", "The gap in r²SCAN is typically 20 to 30% too narrow, by our tests."], "caution": "Some of these results are doubtful; see the notes after them.", "structure": {"cell": {"a": 5.067, "c": 10.419}, "sites": [["Hf", "2a", 0, 0, 0], ["Hf", "4d", 0, 0.5, 0.25], ["Zr", "2b", 0, 0, 0.5], ["O", "8i", 0.2487, 0.2487, 0.0985], ["O", "8i", 0.2498, 0.2498, 0.3478]], "relaxed_in": "r²SCAN", "starting_structure": "an ordered model of a disordered alloy, made by putting other elements into a structure from the Materials Project or the Crystallography Open Database and relaxing it with the learned potential PET-OMat"}, "values": {"host_band_gap_eV": 6.17, "stable_charges": [4, 2, 1, 0], "further_charges_may_be_stable": true, "transition_levels": [{"charges": "+4/+2", "above_valence_band_eV": 4.07, "below_conduction_band_eV": 2.1}, {"charges": "+2/+1", "above_valence_band_eV": 4.7, "below_conduction_band_eV": 1.47}, {"charges": "+1/0", "above_valence_band_eV": 4.72, "below_conduction_band_eV": 1.45}]}, "ground_state": {"method": "r²SCAN", "program": "our DFT code", "energy_above_hull_meV_per_atom": 43, "magnetic_order": "none"}, "notes_on_the_results": {"notes": ["VASP then relaxed the perfect cell and five of the defect's structures in HSE06, on the same lattice. The perfect cell's atoms hardly moved. The valence-band top is the perfect cell's highest level, moved by r²SCAN's step from its k-point to the true top. The gap of 6.17 eV is HSE06's by our DFT code on r²SCAN's structure, plus the 0.02 eV by which relaxing widened it at the cell's k-point. These values leave out spin–orbit coupling, which hardly changes the ground state's gap.", "With r²SCAN, VASP also relaxed the states that are stable or nearly so in a larger supercell, of 144 atoms whose images lie 11.9 Å apart, and corrected them likewise. That changed their energies by −0.52 eV at +4, −0.06 eV at +3, +0.12 eV at +2, +0.09 eV at +1 and +0.07 eV at 0. HSE06 wasn't run in that cell, and its energies at those charges are given the same changes.", "As the Fermi level rises through the gap, the defect's charge goes from +4 to +2, then +1, then 0. (+4/+2) lies 4.07 eV above the valence-band top and 2.10 eV below the conduction-band bottom. It takes more than one electron at once, but there the charge +3 lies 0.10 eV higher, so near that a negative U isn't shown. (+2/+1) lies 4.70 eV above the valence-band top and 1.47 eV below the conduction-band bottom. (+1/0) lies 4.72 eV above the valence-band top and 1.45 eV below the conduction-band bottom. No negative state was found to be stable in the gap.", "Counting from the valence-band top, the study from r²SCAN's energies, in HSE06's gap of 6.15 eV on r²SCAN's structure, has (+4/+2) at 4.00 eV; (+2/+1) at 4.58 eV; (+1/0) at 4.61 eV.", "At a charge of +4, it has 8 O at 2.04 to 2.34 Å. At a charge of +2, it has 8 O at 2.18 to 2.25 Å. At a charge of +1, with one unpaired electron and 46% of the atoms' spin on one Hf, it has 8 O at 2.19 to 2.30 Å. At a charge of 0, it has 8 O at 2.20 to 2.30 Å.", "The defect's own relaxation in HSE06 gained 0.03 eV at +4, 0.01 eV at +3, 0.01 eV at +2, 0.01 eV at +1 and 0.01 eV at 0.", "The following capture's numbers are only for information, and aren't settled, since one of its two states isn't counted as stable. At a charge of +2 the defect can capture a hole from the valence-band top, which frees 3.97 eV. The atoms then move, by 1.6 amu^½ Å in mass-weighted distance, and give 0.66 eV to phonons, so the emission peaks at 3.32 eV. Of that relaxation, 0.34 eV is the correction for the cell's size, mostly for the ions' polarisation beyond it. The motion and its forces are only those within the cell. By the forces that set off that motion, the phonons' mean energy is 64 meV, and so the Huang–Rhys factor is 10. That makes the band 0.48 eV wide at half its height in the cold, and 0.53 eV at 300 K. The two states' parabolas cross 4.2 eV up, which is the classical barrier to capture without light. Any error in HSE06's gap passes into these energies. This capture is at the level (+3/+2), 3.97 eV above the valence-band top and 2.20 eV below the conduction-band bottom. That isn't among the levels above, since the state at a charge of +3 misses being stable by 0.10 eV where it comes nearest. In that state, with one unpaired electron and 48% of the atoms' spin on one Hf, it has 8 O at 2.14 to 2.25 Å.", "Where Hf has a partly filled d or f shell, its levels are less sure, since its starting structures and spins are r²SCAN's, and a hybrid too can misplace such a shell. No run was made at a negative charge, since the search stops where PBEsol shows no level of the defect's own for more electrons, so such a state isn't ruled out.", "The charge +1 is stable by only 0.01 eV, which is within this method's error, so it may not be stable at all. HSE06 often makes so wide a gap too narrow, by a few tenths of an eV or, in the widest, by over 2 eV, so levels may lie further from one edge or both than is given, and one just inside the true gap may be missed."]}, "run_times": {"this_property": ["Our DFT code, HSE06 single point with band energies (12 atoms, 75 k-points, bands at 6 k-points): 74 s on 16 vCPUs (AMD EPYC).", "Our DFT code, r²SCAN single point with band energies (12 atoms, 147 k-points, bands at 4 k-points): 9 s on 4 vCPUs (AMD EPYC).", "Our DFT code, r²SCAN DFPT Γ-point phonons, permittivity and Born charges with their ground state (12 atoms, 75 k-points, further k-points of its own for the field's response): 20 s on 16 vCPUs (AMD EPYC).", "pydefect, finite-size charge corrections, 29 runs: 2 to 4 s each on 4 vCPUs, summing to 68 s.", "Its runs, timed or not, include those on the perfect crystal, and the semilocal search for the defect's structures."]}}